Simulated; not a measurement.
{"formula": "LiCuZrS3", "space_group": "P2_1/m", "property": "spin–orbit splittings at the band edges", "method": {"name": "r²SCAN with spin–orbit coupling", "program": "dft", "known_error": "In our tests on 11 semiconductors with no atom heavier than tellurium, r²SCAN's split-off energies were typically 5% under the measured ones (in Carrier and Wei, arXiv:cond-mat/0403409), while its gaps are usually too narrow, and its spin splittings have had only one test against measurement (Sakano et al., arXiv:1205.3005)."}, "notes": ["The bands, and so the gap, were made self-consistent with spin–orbit coupling, with no atom moved.", "The crystal has an inversion, which with time reversal keeps every level twofold, so no band's spins are split.", "Coordinates of k are in the reciprocal axes of the conventional cell.", "The remaining notes are on the crystal's structure and ground state.", "r²SCAN puts Cu's and Ag's filled d levels too high, so such a compound's gap is typically 0.6 to 1.1 eV too narrow, and can close."], "values": {"r²SCAN_gap_without_the_coupling_eV": 0.6, "r²SCAN_gap_with_the_coupling_eV": 0.59, "valence_top_at": "Γ", "conduction_bottom_at": "zone-boundary point k = (0, 0, 0.5)", "valence_spin_splitting_meV": 0, "valence_spin_splitting_coefficient_α_eV_Å": 0, "conduction_spin_splitting_meV": 0, "conduction_spin_splitting_coefficient_α_eV_Å": 0}, "structure": {"cell": {"a": 7.561, "b": 3.503, "c": 8.082, "beta": 102.99}, "sites": [["Li", "2e", 0.1395, 0.25, 0.1626], ["Cu", "2e", 0.5941, 0.25, 0.5902], ["Zr", "2e", 0.6873, 0.25, 0.2334], ["S", "2e", 0.1026, 0.25, 0.8506], ["S", "2e", 0.2551, 0.25, 0.507], ["S", "2e", 0.5741, 0.25, 0.8647]], "relaxed_in": "r²SCAN", "starting_structure": "a calculated one from the Alexandria database"}, "ground_state": {"method": "r²SCAN", "program": "dft", "energy_above_hull_meV_per_atom": 72, "magnetic_order": "none"}, "notes_on_the_results": {"notes": ["Without the coupling, neither edge is a threefold level that lies clear of the other bands, so no split-off energy is given.", "The remaining notes are on the crystal's structure and ground state.", "Started from a learned potential's guess instead, DFT relaxes the crystal into another form, with space group P2_1/m and 18.09 Å³ per atom, which is 4 meV per atom lower.", "The crystal lies 72 meV per atom above another structure of this formula, one from our own calculations in space group P2_1/m too but with its atoms arranged differently."]}, "run_times": {"this_property": ["r²SCAN+SOC single point with band energies (12 atoms, 72 k-points, with a search for the band edges over many further k-points): 16 s on 16 vCPUs (Intel Xeon)."]}}